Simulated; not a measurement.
{"formula": "Li10Se4S", "space_group": "R-3m", "property": "effective masses", "method": {"name": "r²SCAN without spin–orbit coupling or phonons, as the bare bands' conductivity masses, averaged over each edge's carriers at 300 K", "program": "The DFT code and BoltzTraP2 26.3.1", "known_error": "In our tests against HSE06 with spin–orbit coupling, r²SCAN's mean masses were 8% off for the electrons of 12 semiconductors and 13% off for the holes of nine, which were mostly too light."}, "notes": ["A carrier's mass is the harmonic mean over directions.", "The distance to the next band is the least at one k-point, among the states within 0.1 eV of the edge.", "Spin–orbit coupling splits a degenerate valence top, and can make the holes' density-of-states mass lighter.", "Coordinates of k are in the reciprocal axes of the conventional cell.", "The remaining notes are on the crystal's structure and ground state.", "The gap in r²SCAN is typically 20 to 30% too narrow, by our tests."], "values": {"electron_mass_mₑ": 0.38, "electron_density_of_states_mass_mₑ": 0.82, "effective_density_of_conduction_states_at_300_K_per_cm3": 1.9e+19, "conduction_bottom_at": "zone-boundary point k = (0, 0.5, 1)", "distance_to_the_next_conduction_band_eV": 0.59, "hole_mass_mₑ": 1.5, "hole_masses_by_direction_mₑ": {"in the ab plane": 1.1, "along c": 9.8}, "hole_density_of_states_mass_mₑ": 2.7, "effective_density_of_valence_states_at_300_K_per_cm3": 1.1e+20, "valence_top_at": "Γ", "distance_to_the_next_valence_band_eV": 0.0}, "structure": {"cell": {"a": 4.192, "c": 51.313}, "sites": [["Li", "6c", 0, 0, 0.0479], ["Li", "6c", 0, 0, 0.1499], ["Li", "6c", 0, 0, 0.2511], ["Li", "6c", 0, 0, 0.3484], ["Li", "6c", 0, 0, 0.4492], ["Se", "6c", 0, 0, 0.2005], ["Se", "6c", 0, 0, 0.3986], ["S", "3a", 0, 0, 0]], "relaxed_in": "r²SCAN", "starting_structure": "a calculated one from the Alexandria database"}, "ground_state": {"method": "r²SCAN", "program": "dft", "energy_above_hull_meV_per_atom": 4, "magnetic_order": "none"}, "notes_on_the_results": {"notes": ["Two bands meet at the valence top, to within 5 meV."]}, "run_times": {"this_property": ["r²SCAN single point with band energies (15 atoms, 49 k-points, bands at 28 k-points): 16 s on 4 vCPUs (Intel Xeon).", "r²SCAN single point with band energies, 5 runs (15 atoms, 49 k-points): from 6 s (bands at 260 k-points) to 17 s (bands at 320 k-points) on 16 vCPUs, summing to 52 s.", "BoltzTraP2, band interpolation and Boltzmann transport (15 atoms, 11 bands, 660 irreducible k-points): 15 s on 4 vCPUs (AMD EPYC).", "Together these used 16 vCPU-minutes."]}}